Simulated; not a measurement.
{"material": "ScZn₁₂ on Si(001)", "family": "metallic compounds on silicon and germanium", "design": {"semiconductor": "Si", "face": "(001)", "contact": "ScZn12"}, "name": "ScZn₁₂ on Si(001)", "semiconductor": "Si", "semiconductor_face": "(001)", "contact": "ScZn12", "contact_structure": "relaxed from COD 1527690", "contact_space_group": "I4/mmm", "spin": "none, so any magnetic order is left out", "terminating_element": null, "segregated_element": null, "method": "Periodic cells of alternating semiconductor and contact, each with two interfaces and its own orientation of the contact, which takes the strain. The learned potential PET-MAD chose each cell's endings and arrangement. Our DFT code then relaxed all but the semiconductor's middle in r²SCAN (PAW, 480 eV). A barrier joins r²SCAN's Fermi level to the bulk's HSE06 band edges through the electrostatic potential in that middle, with spin–orbit coupling in the valence edge. It and the interface energy are means of the cell's two interfaces. The interface energy is against the bulk semiconductor and the strained contact, whose strain energy is the learned potential's, at the chemical potentials given, which are in the middle of any range that is left free, and against the pure element for any added atoms. That with no reservoir has each cell at the potentials that favour it least, of those that the two crystals allow. A relaxation has settled once its forces are under 0.12 eV/Å and the next step promises under 0.03 eV, or once they are under 0.35 eV/Å and two steps have gained under 0.03 eV.", "check_against_measurements": {"summary": "This method failed its comparison with measurements on such contacts. Against published barriers of 12 compound contacts on Si and Ge, half of them sputtered nitrides and most with one reading, it was 0.30 eV off (root mean square). The difference between two contacts was 0.36 eV off, which is worse than the 0.26 eV of predicting none, and had the right sign in only 7 of 18 pairs that differ by 0.2 eV or more. Three of the nitrides, including the worst miss, had an amorphous layer at the interface, which the calculation lacks, but it fails without them too. SiGe and interface energies are unchecked. So these values are this method's, and aren't known to be a real contact's.", "properties": {}}, "notes": ["every interface is clean and at 0 K; the search lets the outer 3 to 4 Å of each crystal mix, which for a reactive metal can take up most or all of the contact, as that may be only 11 Å thick", "the search is short and can miss the lowest arrangement, and the barriers have no image lowering or band bending", "the k-mesh is shifted to leave out the zone's centre, so states at a band's very edge aren't sampled; a negative barrier means that the Fermi level lies in the band, and its size is rough", "VASP supplied the band edges' small steps from the k-mesh to the true extrema, and the spin–orbit shift"], "caution": "Some of these results are doubtful; see the notes after them.", "electron_barrier_eV": 0.21, "hole_barrier_eV": 0.91, "hse06_band_gap_eV": 1.12, "interface_energy_J_per_m2": 0.93, "interface_energy_with_no_reservoir_J_per_m2": 1.4, "values_are": "means over the cells", "cells_without_a_result": 0, "barrier_standard_error_eV": 0.08, "barrier_standard_error_is": "from the 0.14 eV by which such a contact's cells usually scatter", "chemical_potentials_against_the_elements_eV": {"Si": 0.0, "Sc": -1.1, "Zn": -0.09}, "cells": [{"contact_face": "(310)", "contact_strains_percent": [6.9, -0.7], "area_angstrom2": 74.0, "formula": "Sc9Si84Zn50", "electron_barrier_eV": 0.16, "hole_barrier_eV": 0.96, "interface_energy_J_per_m2": 0.91, "rough_electron_barriers_at_the_semiconductors_upper_and_lower_faces_from_the_field_in_its_middle_eV": [0.29, 0.02], "k_mesh": [6, 2, 1], "largest_force_eV_per_angstrom": 0.099, "relaxation_settled": true, "thickest_mixed_layer_angstrom": 0.3, "contact_atoms": 59, "contact_atoms_over_3.6_angstrom_from_the_semiconductors": 37, "structure_from_the_learned_potential": {"lattice_angstrom": [[3.846, 3.846, 0.0], [-11.539, 7.693, 0.0], [0.996, 1.443, 35.24]], "species": ["Zn", "Zn", "Zn", "Zn", "Zn", "Sc", "Zn", "Zn", "Zn", "Zn", "Zn", "Zn", "Zn", "Zn", "Zn", "Sc", "Sc", "Sc", "Si", "Si", "Si", "Si", "Si", "Si", "Si", "Si", "Si", "Si", "Si", "Si", "Si", "Si", "Si", "Si", "Si", "Si", "Si", "Si", "Si", "Si", "Si", "Si", "Si", "Si", "Si", "Si", "Si", "Si", "Si", "Si", "Si", "Si", "Si", "Si", "Si", "Si", "Si", "Si", "Si", "Si", "Si", "Si", "Si", "Si", "Si", "Si", "Si", "Si", "Si", "Si", "Si", "Si", "Si", "Si", "Si", "Si", "Si", "Si", "Si", "Si", "Si", "Si", "Si", "Si", "Si", "Si", "Si", "Si", "Si", "Si", "Si", "Si", "Si", "Si", "Si", "Si", "Si", "Si", "Si", "Si", "Si", "Zn", "Si", "Sc", "Zn", "Zn", "Sc", "Sc", "Zn", "Zn", "Zn", "Zn", "Zn", "Zn", "Zn", "Zn", "Zn", "Sc", "Zn", "Zn", "Zn", "Zn", "Zn", "Zn", "Zn", "Zn", "Zn", "Zn", "Zn", "Zn", "Zn", "Zn", "Sc", "Zn", "Zn", "Zn", "Zn", "Zn", "Zn", "Zn", "Zn", "Zn", "Zn"], "cartesian_positions_angstrom": [[-1.259, 3.301, -14.181], [-6.35, 4.524, -14.016], [-2.045, 5.803, -13.975], [-3.834, 3.652, -14.123], [-8.865, 6.256, -13.608], [-7.85, 9.449, -14.294], [-6.106, 7.459, -13.364], [-1.236, 0.766, -13.351], [0.735, 2.541, -12.762], [0.257, 5.232, -12.849], [-4.309, 5.89, -12.674], [-3.291, 7.955, -11.666], [-10.774, 7.546, -11.943], [-4.758, 3.598, -11.748], [-8.222, 7.757, -11.743], [-1.917, 3.778, -11.438], [1.951, 3.885, -10.692], [-5.759, 7.722, -10.597], [-7.671, 9.66, -10.292], [0.087, 1.891, -10.396], [-0.026, 5.728, -10.285], [-3.843, 5.699, -10.274], [-7.725, 5.874, -10.176], [-9.606, 9.583, -8.858], [-1.92, 5.747, -8.885], [-1.889, 2.015, -8.875], [-5.795, 9.687, -8.777], [-5.762, 5.681, -8.813], [1.926, 3.863, -7.53], [-5.754, 7.68, -7.489], [-9.623, 7.73, -7.432], [-1.916, 3.879, -7.462], [-1.926, 7.638, -7.468], [3.825, 3.859, -6.121], [-3.844, 7.691, -6.118], [-7.676, 7.693, -6.118], [0.016, 3.852, -6.131], [-3.847, 3.838, -6.117], [0.0, 1.923, -4.76], [-7.693, 5.77, -4.76], [-7.693, 9.616, -4.76], [0.0, 5.77, -4.76], [-3.846, 5.77, -4.76], [-5.77, 9.616, -3.4], [-1.923, 5.77, -3.4], [-5.77, 5.77, -3.4], [1.923, 1.923, -3.4], [-1.923, 1.923, -3.4], [-9.616, 7.693, -2.04], [-1.923, 7.693, -2.04], [-5.77, 7.693, -2.04], [1.923, 3.846, -2.04], [-1.923, 3.846, -2.04], [-3.846, 7.693, -0.68], [0.0, 3.846, -0.68], [-3.846, 3.846, -0.68], [-7.693, 7.693, -0.68], [3.846, 3.846, -0.68], [-7.693, 5.77, 0.68], [0.0, 5.77, 0.68], [-3.846, 5.77, 0.68], [-7.693, 9.616, 0.68], [0.0, 1.923, 0.68], [-1.923, 5.77, 2.04], [1.923, 1.923, 2.04], [-1.923, 1.923, 2.04], [-5.77, 5.77, 2.04], [-5.77, 9.616, 2.04], [-1.923, 7.693, 3.4], [1.923, 3.846, 3.4], [-1.923, 3.846, 3.4], [-5.77, 7.693, 3.4], [-9.616, 7.693, 3.4], [0.0, 3.846, 4.76], [-7.693, 7.693, 4.76], [3.846, 3.846, 4.76], [-3.846, 3.846, 4.76], [-3.846, 7.693, 4.76], [0.008, 5.784, 6.108], [-7.7, 9.607, 6.13], [-0.022, 1.909, 6.118], [-3.854, 5.781, 6.123], [-7.678, 5.768, 6.134], [-9.641, 9.568, 7.471], [-1.914, 5.825, 7.448], [-1.94, 1.934, 7.494], [-5.764, 9.584, 7.481], [-5.76, 5.776, 7.52], [1.856, 3.796, 8.795], [-1.912, 3.928, 8.787], [-5.713, 7.703, 8.889], [-5.746, 3.856, 8.882], [-9.638, 7.634, 8.859], [-3.786, 3.95, 10.2], [3.753, 3.705, 10.123], [-0.037, 3.817, 10.198], [-7.672, 7.594, 10.216], [-3.786, 7.743, 10.287], [0.554, 5.808, 11.364], [-7.956, 9.544, 11.576], [-3.783, 5.805, 11.689], [-0.606, 1.743, 11.465], [-7.597, 5.794, 11.77], [-9.768, 7.468, 12.147], [1.461, 2.48, 12.938], [-0.499, 6.838, 13.418], [-1.658, 4.064, 12.54], [-5.697, 7.906, 12.446], [-5.654, 5.189, 13.282], [0.961, 4.785, 13.607], [3.406, 4.816, 13.962], [-2.936, 6.613, 13.855], [-7.398, 7.256, 14.664], [-7.658, 9.82, 14.063], [-9.657, 8.281, 14.812], [-1.207, 5.03, 15.08], [-2.038, 2.596, 15.211], [0.872, 3.146, 15.958], [-3.956, 4.509, 15.474], [-2.831, 8.782, 15.661], [-4.964, 6.928, 15.415], [-5.532, 9.534, 15.515], [3.901, 3.949, 16.325], [-2.678, 6.529, 16.813], [-8.162, 9.114, 16.605], [-0.111, 6.189, 17.038], [-2.01, 4.101, 17.315], [2.296, 5.474, 17.549], [-6.975, 6.963, 17.339], [-4.359, 8.23, 17.638], [-6.158, 10.175, 18.064], [2.737, 3.062, 18.41], [-4.913, 5.029, 18.405], [0.711, 1.288, 18.617], [0.233, 3.922, 18.675], [-1.609, 5.859, 19.072], [-8.424, 8.328, 19.096], [-2.947, 2.999, 19.491], [-5.952, 7.928, 19.646], [-7.791, 5.964, 19.692], [-3.412, 7.371, 19.943], [2.315, 4.815, 20.138], [1.958, 2.143, 20.756]]}, "structure_relaxed_in_r2scan": {"lattice_angstrom": [[3.846, 3.846, 0.0], [-11.539, 7.693, 0.0], [1.037, 1.428, 35.271]], "species": ["Zn", "Zn", "Zn", "Zn", "Zn", "Sc", "Zn", "Zn", "Zn", "Zn", "Zn", "Zn", "Zn", "Zn", "Zn", "Sc", "Sc", "Sc", "Si", "Si", "Si", "Si", "Si", "Si", "Si", "Si", "Si", "Si", "Si", "Si", "Si", "Si", "Si", "Si", "Si", "Si", "Si", "Si", "Si", "Si", "Si", "Si", "Si", "Si", "Si", "Si", "Si", "Si", "Si", "Si", "Si", "Si", "Si", "Si", "Si", "Si", "Si", "Si", "Si", "Si", "Si", "Si", "Si", "Si", "Si", "Si", "Si", "Si", "Si", "Si", "Si", "Si", "Si", "Si", "Si", "Si", "Si", "Si", "Si", "Si", "Si", "Si", "Si", "Si", "Si", "Si", "Si", "Si", "Si", "Si", "Si", "Si", "Si", "Si", "Si", "Si", "Si", "Si", "Si", "Si", "Si", "Zn", "Si", "Sc", "Zn", "Zn", "Sc", "Sc", "Zn", "Zn", "Zn", "Zn", "Zn", "Zn", "Zn", "Zn", "Zn", "Sc", "Zn", "Zn", "Zn", "Zn", "Zn", "Zn", "Zn", "Zn", "Zn", "Zn", "Zn", "Zn", "Zn", "Zn", "Sc", "Zn", "Zn", "Zn", "Zn", "Zn", "Zn", "Zn", "Zn", "Zn", "Zn"], "cartesian_positions_angstrom": [[-1.22, 3.361, -14.185], [-6.409, 4.549, -13.982], [-2.07, 5.842, -13.982], [-3.833, 3.668, -14.092], [-8.949, 6.312, -13.633], [-7.947, 9.477, -14.182], [-6.122, 7.488, -13.37], [-1.262, 0.859, -13.284], [0.77, 2.575, -12.784], [0.217, 5.254, -12.804], [-4.356, 5.893, -12.67], [-3.23, 7.85, -11.594], [-10.749, 7.573, -11.96], [-4.672, 3.629, -11.673], [-8.189, 7.694, -11.721], [-1.863, 3.66, -11.41], [1.956, 3.869, -10.672], [-5.733, 7.716, -10.607], [-7.665, 9.642, -10.344], [0.097, 1.864, -10.426], [-0.044, 5.671, -10.257], [-3.829, 5.662, -10.259], [-7.704, 5.839, -10.19], [-9.595, 9.568, -8.878], [-1.93, 5.752, -8.87], [-1.902, 2.007, -8.868], [-5.794, 9.692, -8.801], [-5.757, 5.686, -8.809], [1.925, 3.852, -7.534], [-5.758, 7.691, -7.489], [-9.617, 7.726, -7.443], [-1.926, 3.878, -7.458], [-1.924, 7.64, -7.46], [3.825, 3.856, -6.13], [-3.849, 7.693, -6.119], [-7.675, 7.691, -6.122], [0.016, 3.848, -6.136], [-3.848, 3.837, -6.112], [0.0, 1.923, -4.76], [-7.693, 5.77, -4.76], [-7.693, 9.616, -4.76], [0.0, 5.77, -4.76], [-3.846, 5.77, -4.76], [-5.77, 9.616, -3.4], [-1.923, 5.77, -3.4], [-5.77, 5.77, -3.4], [1.923, 1.923, -3.4], [-1.923, 1.923, -3.4], [-9.616, 7.693, -2.04], [-1.923, 7.693, -2.04], [-5.77, 7.693, -2.04], [1.923, 3.846, -2.04], [-1.923, 3.846, -2.04], [-3.846, 7.693, -0.68], [0.0, 3.846, -0.68], [-3.846, 3.846, -0.68], [-7.693, 7.693, -0.68], [3.846, 3.846, -0.68], [-7.693, 5.77, 0.68], [0.0, 5.77, 0.68], [-3.846, 5.77, 0.68], [-7.693, 9.616, 0.68], [0.0, 1.923, 0.68], [-1.923, 5.77, 2.04], [1.923, 1.923, 2.04], [-1.923, 1.923, 2.04], [-5.77, 5.77, 2.04], [-5.77, 9.616, 2.04], [-1.923, 7.693, 3.4], [1.923, 3.846, 3.4], [-1.923, 3.846, 3.4], [-5.77, 7.693, 3.4], [-9.616, 7.693, 3.4], [0.0, 3.846, 4.76], [-7.693, 7.693, 4.76], [3.846, 3.846, 4.76], [-3.846, 3.846, 4.76], [-3.846, 7.693, 4.76], [0.008, 5.779, 6.106], [-7.698, 9.605, 6.123], [-0.026, 1.907, 6.114], [-3.856, 5.781, 6.123], [-7.678, 5.765, 6.133], [-9.642, 9.561, 7.457], [-1.916, 5.816, 7.443], [-1.941, 1.922, 7.494], [-5.764, 9.58, 7.48], [-5.762, 5.769, 7.527], [1.848, 3.781, 8.784], [-1.914, 3.916, 8.775], [-5.709, 7.7, 8.894], [-5.733, 3.842, 8.886], [-9.638, 7.632, 8.838], [-3.779, 3.927, 10.209], [3.754, 3.698, 10.104], [-0.036, 3.81, 10.181], [-7.684, 7.601, 10.211], [-3.777, 7.717, 10.292], [0.584, 5.778, 11.35], [-7.974, 9.569, 11.579], [-3.773, 5.773, 11.692], [-0.618, 1.724, 11.443], [-7.626, 5.783, 11.762], [-9.75, 7.481, 12.142], [1.432, 2.499, 12.927], [-0.455, 6.862, 13.422], [-1.552, 4.02, 12.576], [-5.744, 7.872, 12.414], [-5.659, 5.173, 13.273], [0.996, 4.824, 13.561], [3.411, 4.881, 13.967], [-2.891, 6.575, 13.852], [-7.384, 7.32, 14.71], [-7.684, 9.871, 14.061], [-9.656, 8.272, 14.812], [-1.192, 5.05, 15.076], [-2.066, 2.629, 15.207], [0.885, 3.165, 15.917], [-3.966, 4.551, 15.526], [-2.842, 8.822, 15.679], [-4.937, 6.968, 15.371], [-5.564, 9.544, 15.531], [3.903, 3.942, 16.324], [-2.682, 6.553, 16.843], [-8.199, 9.117, 16.629], [-0.112, 6.195, 17.066], [-1.993, 4.115, 17.317], [2.309, 5.49, 17.534], [-6.911, 7.001, 17.38], [-4.401, 8.234, 17.649], [-6.183, 10.172, 18.124], [2.72, 3.101, 18.41], [-4.919, 5.028, 18.437], [0.722, 1.276, 18.625], [0.253, 3.935, 18.672], [-1.595, 5.836, 19.112], [-8.375, 8.384, 19.138], [-2.967, 3.035, 19.485], [-5.94, 7.902, 19.701], [-7.825, 5.97, 19.706], [-3.401, 7.367, 19.943], [2.374, 4.896, 20.142], [1.924, 2.162, 20.751]]}}, {"contact_face": "(100)", "contact_strains_percent": [6.9, -5.8], "area_angstrom2": 88.8, "formula": "Sc12Si96Zn80", "electron_barrier_eV": 0.15, "hole_barrier_eV": 0.97, "interface_energy_J_per_m2": 0.95, "rough_electron_barriers_at_the_semiconductors_upper_and_lower_faces_from_the_field_in_its_middle_eV": [0.21, 0.09], "depth_of_the_deepest_atom_whose_bonding_differs_from_the_bulks_angstrom": 4.0, "k_mesh": [6, 2, 1], "largest_force_eV_per_angstrom": 0.085, "relaxation_settled": true, "thickest_mixed_layer_angstrom": 0.9, "contact_atoms": 92, "contact_atoms_over_3.6_angstrom_from_the_semiconductors": 65, "structure_from_the_learned_potential": {"lattice_angstrom": [[3.846, 3.846, 0.0], [-11.539, 11.539, 0.0], [3.028, -4.7, 37.142]], "species": ["Zn", "Zn", "Zn", "Zn", "Zn", "Zn", "Zn", "Zn", "Zn", "Zn", "Zn", "Zn", "Zn", "Zn", "Zn", "Zn", "Sc", "Zn", "Sc", "Zn", "Zn", "Zn", "Zn", "Zn", "Zn", "Zn", "Sc", "Si", "Si", "Si", "Si", "Si", "Si", "Sc", "Si", "Si", "Si", "Si", "Si", "Si", "Si", "Si", "Si", "Si", "Si", "Si", "Si", "Si", "Si", "Si", "Si", "Si", "Si", "Si", "Si", "Si", "Si", "Si", "Si", "Si", "Si", "Si", "Si", "Si", "Si", "Si", "Si", "Si", "Si", "Si", "Si", "Si", "Si", "Si", "Si", "Si", "Si", "Si", "Si", "Si", "Si", "Si", "Si", "Si", "Si", "Si", "Si", "Si", "Si", "Si", "Si", "Si", "Si", "Si", "Si", "Si", "Si", "Si", "Si", "Si", "Si", "Si", "Si", "Si", "Si", "Si", "Si", "Si", "Si", "Si", "Si", "Si", "Si", "Si", "Si", "Si", "Si", "Si", "Sc", "Si", "Si", "Si", "Si", "Si", "Si", "Sc", "Zn", "Zn", "Zn", "Zn", "Zn", "Zn", "Zn", "Zn", "Sc", "Sc", "Zn", "Zn", "Zn", "Zn", "Zn", "Zn", "Zn", "Zn", "Zn", "Zn", "Zn", "Zn", "Zn", "Zn", "Zn", "Zn", "Zn", "Zn", "Zn", "Zn", "Zn", "Zn", "Sc", "Sc", "Zn", "Zn", "Zn", "Zn", "Zn", "Zn", "Zn", "Zn", "Zn", "Zn", "Zn", "Zn", "Zn", "Zn", "Zn", "Zn", "Zn", "Zn", "Zn", "Zn", "Zn", "Zn", "Zn", "Zn", "Sc", "Sc", "Zn", "Zn"], "cartesian_positions_angstrom": [[-0.165, 7.486, -15.22], [-5.922, 13.311, -15.11], [-2.978, 10.46, -14.808], [2.79, 4.709, -14.558], [-2.688, 7.971, -14.437], [-4.468, 6.062, -14.297], [-5.332, 10.832, -14.136], [0.353, 5.097, -14.212], [-1.53, 3.239, -14.156], [-10.209, 11.988, -14.201], [-8.266, 13.88, -14.106], [-7.782, 11.42, -14.186], [-7.362, 8.982, -14.233], [-2.044, 5.626, -13.863], [-5.12, 8.353, -13.289], [1.014, 2.859, -13.021], [-0.193, 7.678, -12.448], [-2.602, 9.381, -12.474], [-5.9, 13.388, -12.227], [-8.773, 12.351, -12.053], [1.765, 5.522, -12.048], [-6.85, 10.395, -12.071], [-3.204, 6.858, -11.96], [-4.47, 10.978, -11.651], [0.2, 0.471, -11.864], [-0.785, 4.542, -11.792], [-5.624, 7.327, -10.585], [-0.174, 2.475, -10.448], [-7.859, 13.999, -10.393], [-3.605, 9.074, -10.241], [-7.704, 9.028, -10.227], [-0.01, 6.371, -10.094], [-3.742, 5.212, -10.07], [-7.728, 11.54, -9.503], [1.768, 2.139, -9.028], [-5.858, 13.489, -8.99], [-5.687, 9.53, -8.936], [-1.906, 2.073, -8.851], [-1.867, 5.737, -8.762], [-1.835, 9.416, -8.67], [-9.679, 11.643, -7.605], [-5.762, 11.527, -7.559], [1.909, 3.942, -7.535], [-5.764, 7.654, -7.489], [-1.846, 3.866, -7.387], [-1.933, 7.573, -7.324], [-7.703, 7.69, -6.153], [-7.72, 11.542, -6.186], [-3.802, 3.84, -6.079], [-3.884, 7.684, -6.075], [-11.559, 11.551, -6.164], [0.06, 3.857, -6.082], [-7.693, 9.616, -4.76], [-7.693, 13.462, -4.76], [-3.846, 5.77, -4.76], [-3.846, 9.616, -4.76], [0.0, 1.923, -4.76], [0.0, 5.77, -4.76], [-5.77, 5.77, -3.4], [-5.77, 9.616, -3.4], [-1.923, 1.923, -3.4], [-1.923, 5.77, -3.4], [-9.616, 9.616, -3.4], [-9.616, 13.462, -3.4], [-5.77, 7.693, -2.04], [-5.77, 11.539, -2.04], [-1.923, 3.846, -2.04], [-1.923, 7.693, -2.04], [-9.616, 11.539, -2.04], [1.923, 3.846, -2.04], [-3.846, 3.846, -0.68], [-3.846, 7.693, -0.68], [-11.539, 11.539, -0.68], [0.0, 3.846, -0.68], [-7.693, 7.693, -0.68], [-7.693, 11.539, -0.68], [-3.846, 5.77, 0.68], [-3.846, 9.616, 0.68], [0.0, 1.923, 0.68], [0.0, 5.77, 0.68], [-7.693, 9.616, 0.68], [-7.693, 13.462, 0.68], [-1.923, 1.923, 2.04], [-1.923, 5.77, 2.04], [-9.616, 9.616, 2.04], [-9.616, 13.462, 2.04], [-5.77, 5.77, 2.04], [-5.77, 9.616, 2.04], [-1.923, 3.846, 3.4], [-1.923, 7.693, 3.4], [-9.616, 11.539, 3.4], [1.923, 3.846, 3.4], [-5.77, 7.693, 3.4], [-5.77, 11.539, 3.4], [-11.539, 11.539, 4.76], [0.0, 3.846, 4.76], [-7.693, 7.693, 4.76], [-7.693, 11.539, 4.76], [-3.846, 3.846, 4.76], [-3.846, 7.693, 4.76], [0.001, 1.921, 6.172], [0.032, 5.761, 6.192], [-7.717, 9.62, 6.089], [-7.763, 13.457, 6.078], [-3.823, 5.777, 6.143], [-3.817, 9.62, 6.062], [-5.738, 9.68, 7.362], [-5.846, 13.459, 7.368], [-5.776, 5.81, 7.44], [-9.614, 13.402, 7.531], [-1.919, 5.803, 7.565], [1.968, 5.724, 7.638], [-5.786, 7.791, 8.71], [-5.79, 11.571, 8.724], [-9.65, 11.415, 8.822], [-1.966, 7.843, 8.913], [2.048, 3.667, 9.034], [-1.944, 3.905, 9.062], [0.009, 5.825, 9.556], [-7.716, 8.432, 9.942], [-3.954, 8.109, 10.134], [-7.677, 10.963, 10.058], [-4.049, 4.491, 10.461], [0.084, 3.313, 10.338], [-7.522, 14.867, 10.423], [-6.167, 6.357, 11.137], [-5.233, 11.015, 11.477], [-0.279, 1.457, 11.829], [-7.091, 12.821, 11.824], [-3.376, 6.415, 11.895], [-9.575, 11.784, 12.117], [1.014, 4.855, 12.066], [-0.936, 6.719, 12.129], [-4.889, 8.688, 12.243], [-1.883, 3.866, 12.227], [-7.624, 9.631, 12.452], [2.684, 2.737, 13.09], [-2.737, 8.659, 13.551], [-7.187, 7.186, 13.996], [-5.743, 11.596, 13.89], [-4.229, 4.382, 14.176], [0.052, 5.767, 14.229], [0.446, 3.317, 14.139], [-10.228, 10.148, 14.156], [-1.375, 1.306, 14.161], [-8.128, 11.984, 14.314], [-2.353, 6.278, 14.331], [-5.316, 9.264, 14.622], [-4.769, 6.827, 14.279], [1.012, 0.991, 14.665], [-1.918, 3.833, 15.154], [-7.875, 9.388, 15.215], [-6.539, 12.497, 16.406], [-0.786, 6.717, 16.465], [-9.336, 11.191, 16.419], [-3.682, 5.522, 16.403], [-0.309, 2.21, 16.379], [-6.013, 7.734, 16.421], [2.89, 2.832, 16.409], [-2.923, 8.588, 16.548], [-4.699, 10.813, 16.489], [0.978, 4.916, 16.409], [-2.052, 3.701, 17.669], [-7.794, 9.446, 17.716], [1.05, 1.004, 18.222], [-4.722, 6.779, 18.36], [-10.166, 10.117, 18.623], [-4.4, 4.344, 18.605], [-1.381, 1.328, 18.543], [-7.143, 7.116, 18.673], [-5.359, 9.163, 18.53], [0.409, 3.394, 18.489], [-8.1, 11.893, 18.536], [-2.345, 6.128, 18.528], [-5.694, 11.571, 18.939], [0.073, 5.808, 18.927], [2.784, 2.713, 19.415], [-2.995, 8.523, 19.508], [-5.636, 7.66, 20.759], [0.14, 1.809, 20.644], [-4.538, 10.241, 20.781], [1.301, 4.437, 20.648], [-7.002, 12.735, 20.759], [-1.316, 7.006, 20.725], [-7.672, 9.599, 20.75], [-1.921, 3.79, 20.674], [-3.856, 5.873, 20.717], [-9.65, 11.601, 20.762]]}, "structure_relaxed_in_r2scan": {"lattice_angstrom": [[3.846, 3.846, 0.0], [-11.539, 11.539, 0.0], [3.018, -4.685, 37.16]], "species": ["Zn", "Zn", "Zn", "Zn", "Zn", "Zn", "Zn", "Zn", "Zn", "Zn", "Zn", "Zn", "Zn", "Zn", "Zn", "Zn", "Sc", "Zn", "Sc", "Zn", "Zn", "Zn", "Zn", "Zn", "Zn", "Zn", "Sc", "Si", "Si", "Si", "Si", "Si", "Si", "Sc", "Si", "Si", "Si", "Si", "Si", "Si", "Si", "Si", "Si", "Si", "Si", "Si", "Si", "Si", "Si", "Si", "Si", "Si", "Si", "Si", "Si", "Si", "Si", "Si", "Si", "Si", "Si", "Si", "Si", "Si", "Si", "Si", "Si", "Si", "Si", "Si", "Si", "Si", "Si", "Si", "Si", "Si", "Si", "Si", "Si", "Si", "Si", "Si", "Si", "Si", "Si", "Si", "Si", "Si", "Si", "Si", "Si", "Si", "Si", "Si", "Si", "Si", "Si", "Si", "Si", "Si", "Si", "Si", "Si", "Si", "Si", "Si", "Si", "Si", "Si", "Si", "Si", "Si", "Si", "Si", "Si", "Si", "Si", "Si", "Sc", "Si", "Si", "Si", "Si", "Si", "Si", "Sc", "Zn", "Zn", "Zn", "Zn", "Zn", "Zn", "Zn", "Zn", "Sc", "Sc", "Zn", "Zn", "Zn", "Zn", "Zn", "Zn", "Zn", "Zn", "Zn", "Zn", "Zn", "Zn", "Zn", "Zn", "Zn", "Zn", "Zn", "Zn", "Zn", "Zn", "Zn", "Zn", "Sc", "Sc", "Zn", "Zn", "Zn", "Zn", "Zn", "Zn", "Zn", "Zn", "Zn", "Zn", "Zn", "Zn", "Zn", "Zn", "Zn", "Zn", "Zn", "Zn", "Zn", "Zn", "Zn", "Zn", "Zn", "Zn", "Sc", "Sc", "Zn", "Zn"], "cartesian_positions_angstrom": [[-0.212, 7.44, -15.218], [-5.911, 13.3, -15.091], [-2.99, 10.446, -14.814], [2.801, 4.71, -14.544], [-2.694, 7.975, -14.443], [-4.468, 6.063, -14.312], [-5.344, 10.853, -14.128], [0.362, 5.088, -14.191], [-1.556, 3.25, -14.181], [-10.202, 11.962, -14.18], [-8.244, 13.88, -14.09], [-7.793, 11.405, -14.178], [-7.333, 8.957, -14.202], [-2.039, 5.64, -13.869], [-5.066, 8.374, -13.281], [0.996, 2.833, -13.114], [-0.192, 7.702, -12.432], [-2.545, 9.394, -12.468], [-5.879, 13.4, -12.161], [-8.757, 12.348, -12.021], [1.76, 5.574, -12.035], [-6.886, 10.41, -12.046], [-3.176, 6.85, -11.934], [-4.514, 10.922, -11.571], [0.214, 0.499, -11.829], [-0.83, 4.516, -11.798], [-5.636, 7.328, -10.578], [-0.175, 2.508, -10.421], [-7.884, 14.026, -10.368], [-3.553, 8.992, -10.258], [-7.721, 9.002, -10.166], [-0.015, 6.393, -10.071], [-3.761, 5.182, -10.036], [-7.714, 11.534, -9.516], [1.753, 2.138, -9.033], [-5.882, 13.522, -8.999], [-5.677, 9.524, -8.965], [-1.906, 2.07, -8.848], [-1.874, 5.732, -8.76], [-1.843, 9.411, -8.652], [-9.697, 11.64, -7.594], [-5.751, 11.558, -7.576], [1.906, 3.937, -7.532], [-5.756, 7.666, -7.491], [-1.85, 3.862, -7.38], [-1.94, 7.561, -7.316], [-7.697, 7.688, -6.158], [-7.72, 11.54, -6.19], [-3.806, 3.841, -6.077], [-3.89, 7.687, -6.07], [-11.569, 11.552, -6.155], [0.06, 3.856, -6.077], [-7.693, 9.616, -4.76], [-7.693, 13.462, -4.76], [-3.846, 5.77, -4.76], [-3.846, 9.616, -4.76], [0.0, 1.923, -4.76], [0.0, 5.77, -4.76], [-5.77, 5.77, -3.4], [-5.77, 9.616, -3.4], [-1.923, 1.923, -3.4], [-1.923, 5.77, -3.4], [-9.616, 9.616, -3.4], [-9.616, 13.462, -3.4], [-5.77, 7.693, -2.04], [-5.77, 11.539, -2.04], [-1.923, 3.846, -2.04], [-1.923, 7.693, -2.04], [-9.616, 11.539, -2.04], [1.923, 3.846, -2.04], [-3.846, 3.846, -0.68], [-3.846, 7.693, -0.68], [-11.539, 11.539, -0.68], [0.0, 3.846, -0.68], [-7.693, 7.693, -0.68], [-7.693, 11.539, -0.68], [-3.846, 5.77, 0.68], [-3.846, 9.616, 0.68], [0.0, 1.923, 0.68], [0.0, 5.77, 0.68], [-7.693, 9.616, 0.68], [-7.693, 13.462, 0.68], [-1.923, 1.923, 2.04], [-1.923, 5.77, 2.04], [-9.616, 9.616, 2.04], [-9.616, 13.462, 2.04], [-5.77, 5.77, 2.04], [-5.77, 9.616, 2.04], [-1.923, 3.846, 3.4], [-1.923, 7.693, 3.4], [-9.616, 11.539, 3.4], [1.923, 3.846, 3.4], [-5.77, 7.693, 3.4], [-5.77, 11.539, 3.4], [-11.539, 11.539, 4.76], [0.0, 3.846, 4.76], [-7.693, 7.693, 4.76], [-7.693, 11.539, 4.76], [-3.846, 3.846, 4.76], [-3.846, 7.693, 4.76], [0.012, 1.919, 6.162], [0.027, 5.754, 6.191], [-7.714, 9.62, 6.087], [-7.758, 13.457, 6.071], [-3.83, 5.777, 6.146], [-3.817, 9.616, 6.064], [-5.74, 9.681, 7.362], [-5.841, 13.463, 7.366], [-5.782, 5.794, 7.451], [-9.606, 13.403, 7.523], [-1.936, 5.749, 7.57], [1.984, 5.71, 7.619], [-5.811, 7.79, 8.701], [-5.796, 11.575, 8.723], [-9.64, 11.421, 8.825], [-1.976, 7.85, 8.955], [2.062, 3.665, 9.035], [-1.92, 3.841, 9.055], [-0.03, 5.82, 9.526], [-7.735, 8.43, 9.952], [-3.976, 8.15, 10.105], [-7.673, 10.95, 10.053], [-4.016, 4.502, 10.401], [0.098, 3.277, 10.305], [-7.522, 14.861, 10.402], [-6.159, 6.333, 11.155], [-5.209, 11.022, 11.562], [-0.276, 1.444, 11.83], [-7.052, 12.863, 11.847], [-3.338, 6.428, 11.817], [-9.563, 11.752, 12.113], [1.003, 4.859, 12.014], [-0.907, 6.721, 12.091], [-4.918, 8.67, 12.219], [-1.91, 3.861, 12.162], [-7.618, 9.658, 12.453], [2.674, 2.723, 13.174], [-2.791, 8.647, 13.557], [-7.164, 7.212, 13.997], [-5.731, 11.616, 13.952], [-4.254, 4.395, 14.147], [0.048, 5.76, 14.189], [0.401, 3.295, 14.085], [-10.207, 10.166, 14.182], [-1.387, 1.296, 14.157], [-8.132, 12.003, 14.309], [-2.35, 6.272, 14.319], [-5.286, 9.265, 14.621], [-4.755, 6.829, 14.288], [1.011, 1.004, 14.696], [-1.935, 3.826, 15.134], [-7.852, 9.426, 15.236], [-6.547, 12.504, 16.431], [-0.786, 6.727, 16.452], [-9.329, 11.2, 16.434], [-3.691, 5.525, 16.398], [-0.296, 2.249, 16.384], [-5.998, 7.741, 16.436], [2.887, 2.848, 16.418], [-2.932, 8.585, 16.54], [-4.669, 10.84, 16.478], [0.967, 4.91, 16.4], [-2.036, 3.734, 17.679], [-7.799, 9.451, 17.747], [1.037, 1.001, 18.227], [-4.732, 6.774, 18.374], [-10.148, 10.123, 18.652], [-4.382, 4.348, 18.614], [-1.395, 1.353, 18.527], [-7.148, 7.126, 18.701], [-5.339, 9.174, 18.518], [0.42, 3.394, 18.516], [-8.107, 11.922, 18.545], [-2.349, 6.154, 18.523], [-5.706, 11.568, 18.956], [0.058, 5.809, 18.926], [2.802, 2.75, 19.424], [-2.978, 8.538, 19.51], [-5.636, 7.676, 20.769], [0.104, 1.807, 20.661], [-4.548, 10.246, 20.801], [1.3, 4.454, 20.654], [-7.014, 12.747, 20.782], [-1.306, 7.029, 20.743], [-7.678, 9.609, 20.77], [-1.936, 3.794, 20.682], [-3.841, 5.885, 20.738], [-9.64, 11.631, 20.772]]}}, {"contact_face": "(110)", "contact_strains_percent": [6.9, 3.6], "area_angstrom2": 103.6, "formula": "Sc11Si119Zn88", "electron_barrier_eV": 0.31, "hole_barrier_eV": 0.81, "interface_energy_J_per_m2": 0.92, "k_mesh": [6, 2, 1], "largest_force_eV_per_angstrom": 0.053, "relaxation_settled": true, "thickest_mixed_layer_angstrom": 1.0, "contact_atoms": 99, "contact_atoms_over_3.6_angstrom_from_the_semiconductors": 69, "structure_from_the_learned_potential": {"lattice_angstrom": [[3.846, 3.846, 0.0], [-15.386, 11.539, 0.0], [4.375, -4.589, 38.265]], "species": ["Zn", "Zn", "Zn", "Zn", "Zn", "Zn", "Zn", "Sc", "Sc", "Zn", "Sc", "Zn", "Zn", "Zn", "Zn", "Zn", "Zn", "Zn", "Zn", "Zn", "Si", "Si", "Si", "Si", "Si", "Si", "Si", "Sc", "Si", "Si", "Si", "Si", "Si", "Si", "Si", "Si", "Si", "Si", "Si", "Si", "Si", "Si", "Si", "Si", "Si", "Si", "Si", "Si", "Si", "Si", "Si", "Si", "Si", "Si", "Si", "Si", "Si", "Si", "Si", "Si", "Si", "Si", "Si", "Si", "Si", "Si", "Si", "Si", "Si", "Si", "Si", "Si", "Si", "Si", "Si", "Si", "Si", "Si", "Si", "Si", "Si", "Si", "Si", "Si", "Si", "Si", "Si", "Si", "Si", "Si", "Si", "Si", "Si", "Si", "Si", "Si", "Si", "Si", "Si", "Si", "Si", "Si", "Si", "Si", "Si", "Si", "Si", "Si", "Si", "Si", "Si", "Si", "Si", "Si", "Si", "Si", "Si", "Si", "Si", "Si", "Si", "Si", "Si", "Si", "Si", "Si", "Si", "Si", "Si", "Si", "Si", "Si", "Si", "Si", "Si", "Si", "Si", "Si", "Si", "Si", "Sc", "Zn", "Zn", "Zn", "Zn", "Zn", "Zn", "Zn", "Zn", "Zn", "Zn", "Sc", "Sc", "Zn", "Sc", "Zn", "Zn", "Zn", "Zn", "Zn", "Zn", "Zn", "Zn", "Zn", "Zn", "Zn", "Zn", "Zn", "Zn", "Zn", "Zn", "Zn", "Zn", "Zn", "Zn", "Zn", "Zn", "Zn", "Zn", "Zn", "Zn", "Zn", "Zn", "Zn", "Zn", "Sc", "Sc", "Sc", "Zn", "Zn", "Zn", "Zn", "Zn", "Zn", "Zn", "Zn", "Zn", "Zn", "Zn", "Zn", "Zn", "Zn", "Zn", "Zn", "Zn", "Zn", "Zn", "Zn", "Zn", "Zn", "Zn", "Zn", "Zn", "Zn", "Zn", "Zn", "Zn", "Zn"], "cartesian_positions_angstrom": [[-6.194, 10.272, -13.942], [-1.447, 1.618, -13.843], [-10.164, 10.684, -13.797], [-3.283, 3.582, -13.79], [-4.34, 8.261, -13.711], [-12.367, 12.615, -13.593], [-1.873, 7.807, -13.1], [-0.491, 4.738, -12.715], [-7.062, 7.048, -12.667], [-3.787, 5.873, -12.649], [-9.601, 13.643, -12.506], [0.795, 1.318, -12.467], [-9.767, 8.473, -12.388], [2.67, 3.365, -12.228], [-8.248, 10.984, -11.94], [-11.058, 11.263, -11.584], [-5.796, 9.635, -11.622], [-1.573, 2.095, -11.383], [-3.762, 3.634, -11.35], [-3.696, 8.048, -11.289], [0.618, 3.098, -10.642], [-11.446, 13.277, -10.408], [-11.557, 9.232, -10.405], [-7.706, 8.892, -10.239], [-3.88, 5.828, -10.176], [-0.088, 5.399, -10.032], [-7.703, 6.375, -10.018], [0.078, 0.383, -9.61], [-9.673, 9.494, -8.972], [-9.563, 13.425, -8.949], [-13.305, 13.62, -8.959], [-1.981, 1.975, -8.823], [-5.833, 9.614, -8.811], [-5.769, 5.815, -8.79], [-2.016, 5.763, -8.776], [-9.63, 11.485, -7.588], [-13.409, 11.559, -7.56], [-9.699, 7.691, -7.461], [-1.93, 7.71, -7.472], [1.99, 3.894, -7.44], [-5.73, 7.714, -7.43], [-1.952, 3.857, -7.44], [-7.759, 11.536, -6.122], [-3.822, 7.698, -6.088], [-7.715, 7.694, -6.137], [0.006, 3.841, -6.132], [-3.866, 3.848, -6.098], [-11.512, 11.54, -6.161], [0.071, 0.011, -6.124], [-11.539, 9.616, -4.76], [-3.846, 9.616, -4.76], [-7.693, 9.616, -4.76], [0.0, 5.77, -4.76], [-3.846, 5.77, -4.76], [-11.539, 13.462, -4.76], [0.0, 1.923, -4.76], [-5.77, 9.616, -3.4], [-1.923, 5.77, -3.4], [-5.77, 5.77, -3.4], [1.923, 1.923, -3.4], [-1.923, 1.923, -3.4], [-9.616, 9.616, -3.4], [-9.616, 13.462, -3.4], [-9.616, 7.693, -2.04], [-1.923, 7.693, -2.04], [-5.77, 7.693, -2.04], [1.923, 3.846, -2.04], [-1.923, 3.846, -2.04], [-9.616, 11.539, -2.04], [-13.462, 11.539, -2.04], [-3.846, 7.693, -0.68], [0.0, 3.846, -0.68], [-3.846, 3.846, -0.68], [-11.539, 11.539, -0.68], [0.0, 0.0, -0.68], [-7.693, 7.693, -0.68], [-7.693, 11.539, -0.68], [-3.846, 9.616, 0.68], [0.0, 5.77, 0.68], [-3.846, 5.77, 0.68], [-11.539, 13.462, 0.68], [0.0, 1.923, 0.68], [-7.693, 9.616, 0.68], [-11.539, 9.616, 0.68], [-1.923, 5.77, 2.04], [1.923, 1.923, 2.04], [-1.923, 1.923, 2.04], [-9.616, 9.616, 2.04], [-9.616, 13.462, 2.04], [-5.77, 5.77, 2.04], [-5.77, 9.616, 2.04], [-1.923, 7.693, 3.4], [1.923, 3.846, 3.4], [-1.923, 3.846, 3.4], [-9.616, 11.539, 3.4], [-13.462, 11.539, 3.4], [-5.77, 7.693, 3.4], [-9.616, 7.693, 3.4], [0.0, 3.846, 4.76], [-11.539, 11.539, 4.76], [0.0, 0.0, 4.76], [-7.693, 7.693, 4.76], [-7.693, 11.539, 4.76], [-3.846, 3.846, 4.76], [-3.846, 7.693, 4.76], [0.008, 5.772, 6.116], [-11.524, 13.449, 6.136], [-0.019, 1.905, 6.121], [-7.682, 9.63, 6.122], [-11.54, 9.632, 6.135], [-3.85, 5.769, 6.104], [-3.866, 9.614, 6.119], [-5.777, 5.738, 7.445], [-13.474, 13.382, 7.46], [-1.924, 5.798, 7.447], [-9.603, 9.67, 7.476], [-1.933, 1.896, 7.511], [-5.774, 9.646, 7.512], [-9.606, 13.448, 7.537], [1.833, 3.73, 8.807], [-5.783, 7.649, 8.789], [-1.937, 3.89, 8.797], [-1.934, 7.69, 8.848], [-9.604, 7.788, 8.847], [-13.492, 11.517, 8.916], [-9.521, 11.542, 8.92], [-3.892, 7.668, 10.156], [-3.828, 3.862, 10.172], [-7.668, 7.761, 10.187], [-0.063, 3.774, 10.209], [3.677, 3.745, 10.222], [-11.472, 11.525, 10.229], [-7.581, 11.616, 10.348], [-4.412, 9.625, 11.389], [0.544, 5.75, 11.404], [-3.88, 5.773, 11.548], [-0.817, 1.876, 11.564], [-6.907, 9.647, 11.572], [-11.304, 9.696, 11.744], [-11.533, 13.367, 11.764], [-13.637, 11.666, 11.98], [-6.101, 5.588, 12.691], [-1.678, 5.978, 12.679], [-7.686, 7.757, 12.982], [-0.104, 3.841, 12.999], [-9.42, 12.97, 13.009], [2.397, 2.707, 13.634], [-10.16, 8.519, 13.742], [-8.262, 10.434, 13.681], [-0.018, 1.274, 13.857], [-3.89, 5.832, 14.032], [-5.159, 9.189, 14.065], [-2.722, 2.529, 14.092], [-1.896, 7.708, 14.589], [-11.394, 11.357, 14.126], [-10.52, 14.532, 14.924], [-6.247, 6.398, 15.067], [-1.504, 5.188, 15.063], [-8.558, 12.404, 15.264], [0.493, 3.377, 15.327], [-8.166, 8.27, 15.345], [-6.731, 10.636, 16.003], [-3.798, 4.397, 16.167], [-13.033, 13.098, 15.943], [-3.91, 7.302, 16.133], [-1.109, 0.877, 16.027], [-10.039, 9.9, 16.08], [-6.206, 8.094, 16.996], [0.303, 5.494, 16.875], [-12.539, 10.597, 16.872], [-8.074, 6.145, 16.862], [-1.515, 3.547, 17.026], [-10.568, 12.534, 16.858], [-8.088, 11.917, 17.778], [-5.603, 5.482, 17.67], [1.004, 2.925, 17.768], [-2.16, 6.163, 17.687], [-11.141, 15.049, 17.677], [-8.677, 8.635, 17.829], [-4.219, 8.134, 18.62], [-1.569, 1.531, 18.532], [-10.6, 10.617, 18.602], [-6.104, 10.026, 18.613], [-3.529, 3.517, 18.618], [-12.518, 12.533, 18.528], [-7.074, 7.102, 19.862], [-0.639, 4.543, 19.823], [-9.622, 13.466, 19.832], [-3.93, 5.847, 19.799], [2.59, 3.199, 19.872], [-10.278, 8.366, 19.878], [-8.33, 10.275, 19.854], [-1.973, 7.766, 19.804], [0.647, 1.287, 19.851], [-6.101, 9.997, 21.174], [-3.632, 3.611, 21.101], [-12.443, 12.456, 21.031], [-4.174, 8.085, 21.148], [-1.679, 1.653, 21.032], [-10.499, 10.559, 21.15], [-8.618, 8.613, 21.991], [-2.282, 6.15, 21.876], [-11.197, 15.011, 21.936], [-5.532, 5.543, 21.944], [0.906, 3.009, 21.954], [-8.025, 11.876, 21.948], [-8.033, 6.145, 22.907], [-1.677, 3.647, 22.679], [-10.588, 12.512, 22.765], [-6.114, 8.044, 22.824], [0.278, 5.493, 22.757], [-12.468, 10.51, 22.71], [-9.898, 9.994, 23.734], [-3.513, 7.554, 23.742], [-0.864, 1.313, 23.504], [-4.107, 4.227, 23.65], [-13.317, 12.847, 23.485], [-6.884, 10.426, 23.753]]}, "structure_relaxed_in_r2scan": {"lattice_angstrom": [[3.846, 3.846, 0.0], [-15.386, 11.539, 0.0], [4.38, -4.591, 38.335]], "species": ["Zn", "Zn", "Zn", "Zn", "Zn", "Zn", "Zn", "Sc", "Sc", "Zn", "Sc", "Zn", "Zn", "Zn", "Zn", "Zn", "Zn", "Zn", "Zn", "Zn", "Si", "Si", "Si", "Si", "Si", "Si", "Si", "Sc", "Si", "Si", "Si", "Si", "Si", "Si", "Si", "Si", "Si", "Si", "Si", "Si", "Si", "Si", "Si", "Si", "Si", "Si", "Si", "Si", "Si", "Si", "Si", "Si", "Si", "Si", "Si", "Si", "Si", "Si", "Si", "Si", "Si", "Si", "Si", "Si", "Si", "Si", "Si", "Si", "Si", "Si", "Si", "Si", "Si", "Si", "Si", "Si", "Si", "Si", "Si", "Si", "Si", "Si", "Si", "Si", "Si", "Si", "Si", "Si", "Si", "Si", "Si", "Si", "Si", "Si", "Si", "Si", "Si", "Si", "Si", "Si", "Si", "Si", "Si", "Si", "Si", "Si", "Si", "Si", "Si", "Si", "Si", "Si", "Si", "Si", "Si", "Si", "Si", "Si", "Si", "Si", "Si", "Si", "Si", "Si", "Si", "Si", "Si", "Si", "Si", "Si", "Si", "Si", "Si", "Si", "Si", "Si", "Si", "Si", "Si", "Si", "Sc", "Zn", "Zn", "Zn", "Zn", "Zn", "Zn", "Zn", "Zn", "Zn", "Zn", "Sc", "Sc", "Zn", "Sc", "Zn", "Zn", "Zn", "Zn", "Zn", "Zn", "Zn", "Zn", "Zn", "Zn", "Zn", "Zn", "Zn", "Zn", "Zn", "Zn", "Zn", "Zn", "Zn", "Zn", "Zn", "Zn", "Zn", "Zn", "Zn", "Zn", "Zn", "Zn", "Zn", "Zn", "Sc", "Sc", "Sc", "Zn", "Zn", "Zn", "Zn", "Zn", "Zn", "Zn", "Zn", "Zn", "Zn", "Zn", "Zn", "Zn", "Zn", "Zn", "Zn", "Zn", "Zn", "Zn", "Zn", "Zn", "Zn", "Zn", "Zn", "Zn", "Zn", "Zn", "Zn", "Zn", "Zn"], "cartesian_positions_angstrom": [[-6.202, 10.249, -13.97], [-1.436, 1.608, -13.887], [-10.199, 10.66, -13.806], [-3.282, 3.596, -13.815], [-4.353, 8.236, -13.729], [-12.404, 12.597, -13.633], [-1.869, 7.83, -13.046], [-0.476, 4.749, -12.751], [-7.084, 7.048, -12.672], [-3.757, 5.872, -12.663], [-9.642, 13.623, -12.51], [0.787, 1.298, -12.435], [-9.793, 8.433, -12.429], [2.67, 3.375, -12.244], [-8.271, 10.987, -11.966], [-11.139, 11.268, -11.606], [-5.794, 9.563, -11.653], [-1.512, 2.172, -11.398], [-3.743, 3.625, -11.372], [-3.72, 8.044, -11.296], [0.707, 3.139, -10.636], [-11.429, 13.228, -10.336], [-11.578, 9.237, -10.397], [-7.69, 8.851, -10.225], [-3.885, 5.816, -10.169], [-0.084, 5.407, -10.028], [-7.737, 6.375, -9.994], [0.089, 0.355, -9.638], [-9.665, 9.494, -8.991], [-9.543, 13.425, -8.911], [-13.306, 13.616, -8.948], [-1.967, 1.979, -8.848], [-5.855, 9.613, -8.797], [-5.774, 5.816, -8.801], [-2.023, 5.764, -8.784], [-9.618, 11.48, -7.582], [-13.41, 11.539, -7.527], [-9.706, 7.699, -7.458], [-1.927, 7.711, -7.475], [1.988, 3.901, -7.434], [-5.73, 7.705, -7.426], [-1.952, 3.856, -7.45], [-7.756, 11.537, -6.114], [-3.821, 7.698, -6.087], [-7.719, 7.695, -6.138], [0.002, 3.84, -6.132], [-3.861, 3.846, -6.098], [-11.499, 11.541, -6.155], [0.062, 0.009, -6.113], [-11.539, 9.616, -4.76], [-3.846, 9.616, -4.76], [-7.693, 9.616, -4.76], [0.0, 5.77, -4.76], [-3.846, 5.77, -4.76], [-11.539, 13.462, -4.76], [0.0, 1.923, -4.76], [-5.77, 9.616, -3.4], [-1.923, 5.77, -3.4], [-5.77, 5.77, -3.4], [1.923, 1.923, -3.4], [-1.923, 1.923, -3.4], [-9.616, 9.616, -3.4], [-9.616, 13.462, -3.4], [-9.616, 7.693, -2.04], [-1.923, 7.693, -2.04], [-5.77, 7.693, -2.04], [1.923, 3.846, -2.04], [-1.923, 3.846, -2.04], [-9.616, 11.539, -2.04], [-13.462, 11.539, -2.04], [-3.846, 7.693, -0.68], [0.0, 3.846, -0.68], [-3.846, 3.846, -0.68], [-11.539, 11.539, -0.68], [0.0, 0.0, -0.68], [-7.693, 7.693, -0.68], [-7.693, 11.539, -0.68], [-3.846, 9.616, 0.68], [0.0, 5.77, 0.68], [-3.846, 5.77, 0.68], [-11.539, 13.462, 0.68], [0.0, 1.923, 0.68], [-7.693, 9.616, 0.68], [-11.539, 9.616, 0.68], [-1.923, 5.77, 2.04], [1.923, 1.923, 2.04], [-1.923, 1.923, 2.04], [-9.616, 9.616, 2.04], [-9.616, 13.462, 2.04], [-5.77, 5.77, 2.04], [-5.77, 9.616, 2.04], [-1.923, 7.693, 3.4], [1.923, 3.846, 3.4], [-1.923, 3.846, 3.4], [-9.616, 11.539, 3.4], [-13.462, 11.539, 3.4], [-5.77, 7.693, 3.4], [-9.616, 7.693, 3.4], [0.0, 3.846, 4.76], [-11.539, 11.539, 4.76], [0.0, 0.0, 4.76], [-7.693, 7.693, 4.76], [-7.693, 11.539, 4.76], [-3.846, 3.846, 4.76], [-3.846, 7.693, 4.76], [0.007, 5.77, 6.114], [-11.521, 13.448, 6.13], [-0.021, 1.905, 6.117], [-7.68, 9.63, 6.123], [-11.545, 9.631, 6.129], [-3.851, 5.769, 6.1], [-3.865, 9.612, 6.116], [-5.777, 5.741, 7.441], [-13.471, 13.381, 7.446], [-1.927, 5.793, 7.442], [-9.61, 9.672, 7.467], [-1.934, 1.893, 7.506], [-5.771, 9.654, 7.51], [-9.604, 13.443, 7.527], [1.822, 3.726, 8.794], [-5.781, 7.655, 8.774], [-1.943, 3.881, 8.783], [-1.933, 7.69, 8.838], [-9.612, 7.794, 8.835], [-13.493, 11.514, 8.885], [-9.525, 11.541, 8.911], [-3.895, 7.671, 10.144], [-3.827, 3.862, 10.161], [-7.67, 7.769, 10.172], [-0.074, 3.758, 10.198], [3.67, 3.733, 10.198], [-11.484, 11.519, 10.213], [-7.586, 11.604, 10.338], [-4.418, 9.64, 11.362], [0.546, 5.729, 11.37], [-3.878, 5.775, 11.515], [-0.854, 1.909, 11.579], [-6.874, 9.635, 11.554], [-11.304, 9.695, 11.71], [-11.527, 13.337, 11.766], [-13.708, 11.718, 11.941], [-6.087, 5.597, 12.668], [-1.69, 6.026, 12.678], [-7.615, 7.739, 13.002], [-0.233, 3.88, 13.043], [-9.406, 13.04, 13.012], [2.415, 2.725, 13.638], [-10.138, 8.597, 13.737], [-8.137, 10.415, 13.713], [0.017, 1.338, 13.857], [-3.892, 5.802, 14.028], [-5.132, 9.178, 14.058], [-2.76, 2.512, 14.071], [-1.925, 7.737, 14.549], [-11.407, 11.394, 14.086], [-10.526, 14.564, 14.926], [-6.239, 6.439, 15.044], [-1.531, 5.203, 15.082], [-8.56, 12.394, 15.254], [0.549, 3.434, 15.34], [-8.186, 8.249, 15.359], [-6.737, 10.615, 15.999], [-3.833, 4.353, 16.162], [-13.038, 13.107, 15.94], [-3.902, 7.295, 16.117], [-1.057, 0.968, 16.038], [-10.005, 9.955, 16.06], [-6.206, 8.08, 17.001], [0.304, 5.52, 16.872], [-12.537, 10.612, 16.864], [-8.061, 6.115, 16.849], [-1.51, 3.556, 17.032], [-10.567, 12.544, 16.855], [-8.092, 11.926, 17.779], [-5.555, 5.542, 17.693], [1.01, 2.938, 17.788], [-2.226, 6.072, 17.712], [-11.15, 15.038, 17.682], [-8.691, 8.626, 17.834], [-4.227, 8.119, 18.64], [-1.589, 1.526, 18.543], [-10.615, 10.618, 18.615], [-6.099, 10.033, 18.598], [-3.49, 3.515, 18.66], [-12.5, 12.557, 18.536], [-7.087, 7.087, 19.876], [-0.639, 4.559, 19.845], [-9.639, 13.466, 19.842], [-3.918, 5.839, 19.85], [2.581, 3.209, 19.933], [-10.269, 8.362, 19.9], [-8.334, 10.272, 19.854], [-1.962, 7.753, 19.769], [0.649, 1.283, 19.831], [-6.087, 9.973, 21.172], [-3.666, 3.59, 21.155], [-12.448, 12.449, 21.052], [-4.144, 8.074, 21.191], [-1.672, 1.668, 21.057], [-10.494, 10.562, 21.188], [-8.598, 8.616, 22.021], [-2.257, 6.174, 21.913], [-11.131, 15.077, 21.952], [-5.517, 5.547, 21.974], [0.836, 2.949, 21.974], [-8.053, 11.862, 21.949], [-8.04, 6.127, 22.934], [-1.674, 3.639, 22.712], [-10.604, 12.532, 22.801], [-6.111, 8.023, 22.853], [0.301, 5.476, 22.821], [-12.472, 10.515, 22.743], [-9.912, 9.964, 23.784], [-3.55, 7.529, 23.814], [-0.877, 1.289, 23.571], [-4.102, 4.216, 23.693], [-13.287, 12.882, 23.548], [-6.887, 10.413, 23.766]]}}], "notes_on_the_results": {"notes": ["at electron barriers under 0.11 eV the Fermi level is inside r²SCAN's own conduction band, whose electrons may hold the barrier up", "the search could add or remove atoms at the chemical potentials given, as if from a reservoir, and the interface energy includes what that gained; had the two crystals been their only source, with pure elements left over, the same cells would give 1.40 J/m², or less if those elements reacted in turn"]}, "run_times": ["structure search with the learned potential PET-MAD, 3 runs (143 to 218 atoms): 973 to 1,318 s each on 16 vCPUs (AMD EPYC).", "r²SCAN relaxation in our DFT code, 2 runs (143 to 188 atoms): 131 to 503 s each on 16 vCPUs (AMD EPYC, Intel Xeon).", "r²SCAN single point in our DFT code (143 atoms): 310 s on 16 vCPUs (AMD EPYC).", "r²SCAN single point in our DFT code (188 atoms): 217 s on 16 vCPUs (AMD EPYC).", "r²SCAN relaxation in our DFT code (218 atoms): 1,000 s on 60 vCPUs (Intel Xeon).", "r²SCAN single point in our DFT code (218 atoms): 512 s on 60 vCPUs (Intel Xeon)."]}